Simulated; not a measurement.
{"stack_from_the_bottom_up": "TiC(001) | Ir(111)", "subject": "The electrical resistance and the adhesion of a clean, sharp join of two conductors, as at the floor of a via in a chip's wiring.", "series": ["Sharp joins with TiC(001) (what changes is the other conductor, and with it the match of the lattices)", "Sharp joins with Ir(111) (what changes is the other conductor, and with it the match of the lattices)"], "method": {"structure": "Plane-wave PAW r²SCAN in our DFT code, at 0 K, with a smooth cutoff centred on 570 eV and no spin–orbit coupling. The slab has 188 atoms and 103 Å², with vacuum beyond it and a dipole correction. Its crystals share one plane lattice, at which each bulk was relaxed along the normal. Each lead's outer planes keep that bulk's spacing, and the upper ones move as one block. The rest was relaxed with 8 k-points in the plane and 0.2 eV of Gaussian smearing, without spin.", "search": "The learned potentials PET-MAD-XS and PET-MAD proposed forms, in 360 relaxations and short anneals. Those varied each crystal's translation and twin, and the number of each lead's atoms at its face (by whole formula units), which come from or go to its bulk. 2 of 2 independent searches ended within 0.01 J/m² of PET-MAD's lowest. r²SCAN relaxed 6 forms, and the lowest that kept both leads' crystals whole is given, whose start PET-MAD had put 0.04 J/m² over its own. The faces, their terminations and orientation, and the repeat were chosen, and not searched. The interfaces were kept sharp, so mixing and reaction weren't tried.", "resistance": "Landauer transmission at zero bias between two semi-infinite perfect crystals, from plane-wave PAW DFT in our DFT code, in r²SCAN, PBEsol, LAK (the meta-GGA of Lebeda, Aschebrock and Kümmel) and PBEsol+SOC (with spin–orbit coupling), all on one structure. The junction's potential comes from a slab of 378 atoms, with about 15 Å or more of each crystal, k-points that span 57 Å or more, Fermi–Dirac occupations at 300 K and no search for lower electronic states. Each crystal's potential comes from a bulk run of its own. The plane waves fade out smoothly around 570 eV in r²SCAN, 390 eV in PBEsol, 570 eV in LAK and 390 eV in PBEsol+SOC. The conductance per area, G, is averaged over the electrons' energies at 300 K, with the atoms at rest, and is summed over 52 inequivalent k-points in r²SCAN, on a fixed mesh of 10×10. With G₁ and G₂ the perfect crystals' ballistic conductances, the specific resistance is 1/G − (1/G₁ + 1/G₂)/2, a formula that takes the arriving electrons' directions to be randomised. 1 fΩ m² is 10⁻¹⁵ Ω m².", "adhesion": "The work of adhesion parts two materials. A bare lead is left with a perfect, pure face, for which any atoms come from or go to its bulk. Each half keeps the stack's plane lattice, and was shaken and relaxed by r²SCAN, with no search for reconstructions. The energies are single points with 18 k-points and 0.15 eV of smearing, extrapolated to none, each with a search for lower electronic states, which tries other magnetic orders in r²SCAN only. PBEsol and RPBE use r²SCAN's structures, scaled evenly to their own mean volume of the two leads."}, "checks_and_errors": {"resistance": "This method missed its lab check. On sharp joins of 27 pairs of elemental metals, the main method differed from the resistances measured in cold, mostly sputtered multilayers by a factor of 1.8 on average, with 16 too high, and several off by over threefold. A magnet counted by a quarter of the sum of its two spins' resistances. Without the 4 pairs that mix most in those samples the mean factor was 1.6. Where two pairs' measurements differ by over 75%, it ordered them rightly 83% of the time. Through a layer of h-BN it was many orders of magnitude under the one measurement, whose transferred sheet may not have been in clean contact. We found no usable measurement for a conducting liner, a residue or a compound's join. As a second code, SIESTA with TBtrans repeated 88 of our smaller junctions in PBEsol, on the same structures and by the same formula. Of those, 53 had a liner or residue, and 81 were drawn at random. It gave no result on 2 more. It hadn't finished 2 more. Our DFT code's whole resistance differed from SIESTA's by a median 1.9%, and by at most 17%.", "adhesion": "Works of adhesion missed our lab check, on 12 similar pairs, nearly all with Cu. Clean cells at 0 K differed from the measurements, most of which were made hot, by 99% of their size on average (10 too high).", "our_tests_of_these_stacks": "In 12 stacks, longer leads with refined k-points moved the resistance by under 4%, but by 9% through graphene. In eight, denser k-points moved the work by under 1%. Relaxing 4 Å more of each lead moved the work by up to 3%, and the resistance by up to 4% in six joins and by 5, 9 and 21% through three crystalline films. In 12 joins drawn at random, a search of twice the effort from another seed found a form over 0.01 J/m² lower once, by 0.02 J/m². Another orientation can change both values far more. ", "limits": "A real join is often rough, mixed or contaminated. A small repeat has no widely spaced misfit dislocations, and fixes the crystals' orientation and strain."}, "layers_in_r²SCAN": {"lower TiC": {"crystal": "rock salt", "surface_cells": 11, "principal_strains_in_the_plane_percent": [0.7, -0.9], "strain_along_the_normal_percent": 0.1}, "upper Ir": {"crystal": "fcc", "surface_cells": 16, "principal_strains_in_the_plane_percent": [1.0, -0.7], "strain_along_the_normal_percent": -0.1, "least_angle_between_its_closest_rows_of_metal_atoms_and_those_of_the_crystal_below_deg": 4}, "atoms_added_to_the_lower_and_the_upper_lead's_perfect_face": [0, -2]}, "resistance": {"by_method": {"r²SCAN": {"specific_resistance_fOhm_m2": 3.4, "conductance_per_fOhm_m2": 0.1882, "perfect_crystal's_ballistic_conductance_per_fOhm_m2": {"lower TiC": 0.304, "upper Ir": 1.88}, "percent_of_channels_reflected": {"lower TiC": 38.1, "upper Ir": 90.0}, "percent_that_must_reflect_for_want_of_a_channel_at_the_same_wavevector_of_this_cell": {"lower TiC": 0.0, "upper Ir": 84.0}, "change_in_the_resistance_on_every_other_k_point_percent": -3.1}, "PBEsol": {"specific_resistance_fOhm_m2": 3.4, "conductance_per_fOhm_m2": 0.1894, "perfect_crystal's_ballistic_conductance_per_fOhm_m2": {"lower TiC": 0.308, "upper Ir": 1.91}, "percent_of_channels_reflected": {"lower TiC": 38.5, "upper Ir": 90.1}, "percent_that_must_reflect_for_want_of_a_channel_at_the_same_wavevector_of_this_cell": {"lower TiC": 0.0, "upper Ir": 84.0}, "change_in_the_resistance_on_every_other_k_point_percent": 1.7}, "LAK": {"specific_resistance_fOhm_m2": 3.32, "conductance_per_fOhm_m2": 0.1918, "perfect_crystal's_ballistic_conductance_per_fOhm_m2": {"lower TiC": 0.308, "upper Ir": 1.85}, "percent_of_channels_reflected": {"lower TiC": 37.8, "upper Ir": 89.6}, "percent_that_must_reflect_for_want_of_a_channel_at_the_same_wavevector_of_this_cell": {"lower TiC": 0.0, "upper Ir": 83.0}, "change_in_the_resistance_on_every_other_k_point_percent": -3.3}, "PBEsol+SOC": {"specific_resistance_fOhm_m2": 3.36, "conductance_per_fOhm_m2": 0.1905, "perfect_crystal's_ballistic_conductance_per_fOhm_m2": {"lower TiC": 0.31, "upper Ir": 1.81}, "percent_of_channels_reflected": {"lower TiC": 38.6, "upper Ir": 89.5}, "percent_that_must_reflect_for_want_of_a_channel_at_the_same_wavevector_of_this_cell": {"lower TiC": 0.0, "upper Ir": 83.0}, "change_in_the_resistance_on_every_other_k_point_percent": 2.5}}, "range_across_methods_as_percent_of_their_mean": 2.5, "what_it_adds_to_a_via_of_10_by_10_nm_in_r²SCAN_ohm": 34.0, "specific_resistance_if_the_join_scattered_every_electron_at_random_from_r²SCAN's_leads_fOhm_m2": 1.91}, "adhesion": {"lower TiC | upper Ir": {"work_of_adhesion_J_m2": {"r²SCAN": 2.94, "PBEsol": 3.23, "RPBE": 2.31}, "work_functions_of_the_parted_faces_in_r²SCAN_eV": {"lower half": 4.57, "upper half": 5.56}}}, "other_low_forms": [{"r²SCAN_energy_over_the_given_form_J_m2": 0.0, "atoms_added_to_the_lower_and_the_upper_lead's_perfect_face": [0, 0], "r²SCAN_specific_resistance_fOhm_m2": 3.41}], "with_copper_for_comparison": {"TiC(001) | Cu(111)": {"specific_resistance_fOhm_m2": {"r²SCAN": 40.1, "PBEsol": 35.8, "LAK": 41.3}, "work_of_adhesion_J_m2": {"r²SCAN": 1.99, "PBEsol": 2.18, "RPBE": 1.49}}, "Cu(111) | Ir(111)": {"specific_resistance_fOhm_m2": {"r²SCAN": 0.486, "PBEsol": 0.488, "LAK": 0.503, "PBEsol+SOC": 0.496}, "work_of_adhesion_J_m2": {"r²SCAN": 3.39, "PBEsol": 3.57, "RPBE": 2.62}}}, "bonds_and_charges_in_r²SCAN": {"lower TiC | upper Ir": {"spacing_of_the_two_first_layers_A": 2.09, "their_ranges_of_heights_A": [0.56, 0.39], "pairs_of_the_two_materials": {"C-Ir": {"shortest_A": 2.06, "within_2.6_A": {"per_nm2": 12.7, "mean_A": 2.15}}, "Ti-Ir": {"shortest_A": 2.49, "within_3.43_A": {"per_nm2": 37.0, "mean_A": 2.91}}}, "atoms_at_the_interface": {"lower TiC": {"C": {"atoms": 11, "mean_bader_charge_e": -1.53}, "Ti": {"atoms": 11, "mean_bader_charge_e": 1.72}}, "upper Ir": {"Ir": {"atoms": 14, "mean_bader_charge_e": -0.09}}}}, "the leads' deeper relaxed planes": {"lower TiC": {"C": {"atoms": 22, "mean_bader_charge_e": -1.81}, "Ti": {"atoms": 22, "mean_bader_charge_e": 1.78}}, "upper Ir": {"Ir": {"atoms": 32, "mean_bader_charge_e": -0.01}}}, "net_bader_charge_e_per_nm2": {"lower TiC": 1.4, "upper Ir": -1.4}}, "notes": ["The first transmission failed in PBEsol+SOC, and was run again with other settings. In r²SCAN, PBEsol and LAK the slab has about 15 Å of each crystal, k-points that span 57 Å and Fermi–Dirac occupations at 300 K. In PBEsol+SOC the slab has about 15 Å of each crystal, k-points that span 38 Å and Fermi–Dirac occupations at 300 K."], "structure": {"about": "The relaxed slab. Its first 44 atoms and its next 32 are perfect crystal, which the lower and the upper lead continue.", "cell_A": [[9.7398, 0.0, 0.0], [-2.9596, 10.5465, 0.0], [0.0, 0.0, 33.0]], "atoms_A": [["C", 0.947, 7.67, 8.665], ["C", 4.87, 0.0, 8.665], ["C", 5.834, 2.876, 8.665], ["C", 6.797, 5.753, 8.665], ["C", -1.979, 8.629, 8.665], ["C", 1.945, 0.959, 8.665], ["C", 2.908, 3.835, 8.665], ["C", 3.872, 6.711, 8.665], ["C", 4.836, 9.588, 8.665], ["C", 8.759, 1.918, 8.665], ["C", -0.017, 4.794, 8.665], ["Ti", -0.998, 6.711, 8.665], ["Ti", -0.034, 9.588, 8.665], ["Ti", 3.889, 1.918, 8.665], ["Ti", 4.853, 4.794, 8.665], ["Ti", 5.816, 7.67, 8.665], ["Ti", 0.0, 0.0, 8.665], ["Ti", 0.964, 2.876, 8.665], ["Ti", 1.927, 5.753, 8.665], ["Ti", 2.891, 8.629, 8.665], ["Ti", 6.814, 0.959, 8.665], ["Ti", 7.778, 3.835, 8.665], ["C", -0.998, 6.711, 6.5], ["C", -0.034, 9.588, 6.5], ["C", 3.889, 1.918, 6.5], ["C", 4.853, 4.794, 6.5], ["C", 5.816, 7.67, 6.5], ["C", 0.0, 0.0, 6.5], ["C", 0.964, 2.876, 6.5], ["C", 1.927, 5.753, 6.5], ["C", 2.891, 8.629, 6.5], ["C", 6.814, 0.959, 6.5], ["C", 7.778, 3.835, 6.5], ["Ti", 6.797, 5.753, 6.5], ["Ti", -1.979, 8.629, 6.5], ["Ti", 1.945, 0.959, 6.5], ["Ti", 2.908, 3.835, 6.5], ["Ti", 3.872, 6.711, 6.5], ["Ti", 4.836, 9.588, 6.5], ["Ti", 8.759, 1.918, 6.5], ["Ti", -0.017, 4.794, 6.5], ["Ti", 0.947, 7.67, 6.5], ["Ti", 4.87, 0.0, 6.5], ["Ti", 5.834, 2.876, 6.5], ["Ir", -0.213, 1.055, 23.888], ["Ir", 6.907, 1.714, 23.888], ["Ir", 4.287, 2.374, 23.888], ["Ir", 1.667, 3.033, 23.888], ["Ir", -0.953, 3.692, 23.888], ["Ir", 6.167, 4.351, 23.888], ["Ir", 3.547, 5.01, 23.888], ["Ir", 0.927, 5.669, 23.888], ["Ir", -1.693, 6.329, 23.888], ["Ir", 5.427, 6.988, 23.888], ["Ir", 2.807, 7.647, 23.888], ["Ir", 0.187, 8.306, 23.888], ["Ir", -2.432, 8.965, 23.888], ["Ir", 4.687, 9.624, 23.888], ["Ir", 2.067, 10.284, 23.888], ["Ir", 2.407, 0.396, 23.888], ["Ir", 1.29, 1.5, 26.106], ["Ir", 8.41, 2.159, 26.106], ["Ir", 5.79, 2.819, 26.106], ["Ir", 3.17, 3.478, 26.106], ["Ir", 0.55, 4.137, 26.106], ["Ir", 7.67, 4.796, 26.106], ["Ir", 5.05, 5.455, 26.106], ["Ir", 2.43, 6.114, 26.106], ["Ir", -0.19, 6.774, 26.106], ["Ir", 6.93, 7.433, 26.106], ["Ir", 4.31, 8.092, 26.106], ["Ir", 1.69, 8.751, 26.106], ["Ir", -0.929, 9.41, 26.106], ["Ir", 6.19, 10.069, 26.106], ["Ir", 6.53, 0.182, 26.106], ["Ir", 3.91, 0.841, 26.106], ["C", -0.004, 0.042, 15.189], ["C", 1.025, 2.881, 15.111], ["C", 1.87, 5.735, 15.185], ["C", 2.897, 8.591, 15.235], ["C", 6.821, 0.995, 15.2], ["C", 7.831, 3.841, 15.178], ["C", -1.079, 6.703, 15.16], ["C", -0.046, 9.599, 15.568], ["C", 3.944, 1.936, 15.159], ["C", 4.859, 4.791, 15.361], ["C", 5.791, 7.664, 15.166], ["Ti", 4.866, 9.587, 15.079], ["Ti", 8.757, 1.954, 15.05], ["Ti", -0.027, 4.787, 15.007], ["Ti", 0.972, 7.618, 15.075], ["Ti", 4.893, 0.007, 15.267], ["Ti", 5.849, 2.871, 15.047], ["Ti", 6.776, 5.761, 15.016], ["Ti", -2.0, 8.61, 15.249], ["Ti", 1.917, 1.005, 15.052], ["Ti", 2.915, 3.809, 15.043], ["Ti", 3.865, 6.702, 15.021], ["C", 4.832, 9.592, 12.999], ["C", 8.758, 1.919, 12.967], ["C", -0.019, 4.797, 12.947], ["C", 0.936, 7.685, 12.996], ["C", 1.906, 10.532, 13.077], ["C", 5.837, 2.88, 12.972], ["C", 6.785, 5.753, 12.958], ["C", -1.971, 8.64, 13.056], ["C", 1.958, 0.94, 12.987], ["C", 2.92, 3.836, 12.966], ["C", 3.868, 6.705, 12.963], ["Ti", 2.877, 8.637, 13.0], ["Ti", 6.816, 0.956, 12.995], ["Ti", 7.778, 3.835, 12.948], ["Ti", -1.01, 6.736, 12.991], ["Ti", -0.034, 9.585, 12.969], ["Ti", 3.906, 1.899, 12.997], ["Ti", 4.851, 4.789, 12.919], ["Ti", 5.814, 7.675, 12.981], ["Ti", 0.011, -0.003, 12.994], ["Ti", 0.969, 2.879, 12.953], ["Ti", 1.924, 5.747, 12.955], ["C", 2.889, 8.632, 10.832], ["C", 6.811, 0.955, 10.829], ["C", 7.781, 3.835, 10.813], ["C", -1.004, 6.717, 10.821], ["C", -0.033, 9.588, 10.849], ["C", 3.894, 1.91, 10.822], ["C", 4.852, 4.793, 10.822], ["C", 5.817, 7.677, 10.824], ["C", 0.0, -0.002, 10.826], ["C", 0.97, 2.872, 10.815], ["C", 1.922, 5.758, 10.819], ["Ti", 0.945, 7.673, 10.825], ["Ti", 4.875, 0.0, 10.836], ["Ti", 5.834, 2.866, 10.82], ["Ti", 6.801, 5.76, 10.815], ["Ti", -1.984, 8.63, 10.836], ["Ti", 1.949, 0.956, 10.822], ["Ti", 2.908, 3.827, 10.817], ["Ti", 3.867, 6.719, 10.82], ["Ti", 4.834, 9.589, 10.825], ["Ti", 8.761, 1.912, 10.825], ["Ti", -0.02, 4.8, 10.817], ["Ir", 2.531, 0.239, 17.375], ["Ir", -0.083, 0.639, 17.161], ["Ir", 6.906, 1.601, 17.207], ["Ir", 4.226, 2.305, 17.188], ["Ir", 1.479, 2.918, 17.158], ["Ir", 8.651, 3.736, 17.193], ["Ir", 6.118, 4.453, 17.227], ["Ir", 3.621, 5.177, 17.209], ["Ir", 1.025, 5.723, 17.214], ["Ir", -1.603, 6.415, 17.194], ["Ir", 2.831, 7.8, 17.207], ["Ir", 0.196, 8.367, 17.371], ["Ir", 5.518, 7.202, 17.173], ["Ir", 4.588, 9.677, 17.548], ["Ir", 6.465, 0.198, 19.552], ["Ir", 3.928, 0.841, 19.495], ["Ir", 1.272, 1.442, 19.425], ["Ir", 8.403, 2.116, 19.429], ["Ir", 5.775, 2.779, 19.43], ["Ir", 3.131, 3.442, 19.41], ["Ir", 0.522, 4.098, 19.406], ["Ir", 7.646, 4.786, 19.431], ["Ir", 5.048, 5.449, 19.452], ["Ir", 2.452, 6.1, 19.45], ["Ir", -0.168, 6.754, 19.458], ["Ir", 6.956, 7.429, 19.461], ["Ir", 4.315, 8.059, 19.512], ["Ir", 1.678, 8.76, 19.518], ["Ir", -0.961, 9.389, 19.555], ["Ir", 6.194, 10.026, 19.52], ["Ir", 8.025, 0.614, 21.707], ["Ir", 5.398, 1.294, 21.716], ["Ir", 2.779, 1.94, 21.683], ["Ir", 0.164, 2.596, 21.678], ["Ir", 7.288, 3.248, 21.671], ["Ir", 4.654, 3.909, 21.672], ["Ir", 2.035, 4.568, 21.675], ["Ir", -0.579, 5.215, 21.681], ["Ir", 6.547, 5.881, 21.677], ["Ir", 3.926, 6.529, 21.695], ["Ir", 1.311, 7.196, 21.697], ["Ir", -1.305, 7.847, 21.706], ["Ir", 5.813, 8.509, 21.711], ["Ir", 3.186, 9.181, 21.717], ["Ir", 0.567, 9.844, 21.715], ["Ir", -2.058, 10.502, 21.711]]}, "run_times": ["r²SCAN relaxation of a bulk crystal, in our DFT code (2 atoms): 9 s on 16 vCPUs (Intel Xeon).", "r²SCAN relaxation of a bulk crystal, in our DFT code (1 atoms): 6 s on 8 vCPUs (AMD EPYC).", "r²SCAN relaxation of the bulk crystals on their common plane lattice, in our DFT code (2 atoms): 193 s on 16 vCPUs (Intel Xeon).", "search for the stack's forms with the learned potentials PET-MAD-XS and PET-MAD, 2 runs (190 atoms): 1,181 to 1,265 s each on 16 vCPUs (AMD EPYC).", "r²SCAN relaxation of the stack, in our DFT code, 6 runs (187 to 190 atoms): 834 to 3,896 s each on 32 vCPUs (AMD EPYC, Intel Xeon).", "r²SCAN single point of a strained bulk crystal, in our DFT code (1 atoms): 81 s on 16 vCPUs (AMD EPYC).", "r²SCAN single point, in our DFT code, 4 runs (80 to 190 atoms): 45 to 125 s each on one H100.", "r²SCAN relaxation of one of the parted halves, in our DFT code (110 atoms): 12 s on one H100.", "PBEsol relaxation of a bulk crystal, in our DFT code (2 atoms): 12 s on 16 vCPUs (Intel Xeon).", "PBEsol relaxation of a bulk crystal, in our DFT code (1 atoms): 5 s on 8 vCPUs (AMD EPYC).", "PBEsol single point, in our DFT code, 2 runs (110 to 188 atoms): 28 to 64 s each on one H100.", "RPBE relaxation of a bulk crystal, in our DFT code (2 atoms): 11 s on 16 vCPUs (Intel Xeon).", "RPBE relaxation of a bulk crystal, in our DFT code (1 atoms): 5 s on 8 vCPUs (AMD EPYC).", "RPBE single point, in our DFT code, 2 runs (110 to 188 atoms): 27 to 73 s each on one H100.", "r²SCAN relaxation of one of the parted halves, in our DFT code (80 atoms): 538 s on 16 vCPUs (Intel Xeon).", "r²SCAN single point, in our DFT code, in which at least one calculation stopped for want of memory: 544 s on 16 vCPUs (AMD EPYC 9R45).", "PBEsol single point, in our DFT code (80 atoms): 1,557 s on 16 vCPUs (Intel Xeon).", "RPBE single point, in our DFT code (80 atoms): 2,013 s on 16 vCPUs (Intel Xeon).", "PBEsol single point of a strained bulk crystal, in our DFT code (1 atoms): 52 s on 16 vCPUs (AMD EPYC).", "RPBE single point of a strained bulk crystal, in our DFT code (1 atoms): 54 s on 16 vCPUs (AMD EPYC).", "r²SCAN transmission in our DFT code, 2 runs (378 to 380 atoms): 319 to 322 s each on one H100.", "PBEsol transmission in our DFT code (378 atoms): 271 s on one H100.", "LAK transmission in our DFT code (378 atoms): 304 s on one H100.", "transmission in our DFT code, with no result as it ran out of memory, 3 runs: 146 to 191 s each on one H100.", "PBEsol+SOC transmission in our DFT code, in which at least one calculation stopped for want of memory, 3 runs: 4 to 12 s each on 32 vCPUs (AMD EPYC, Intel Xeon).", "PBEsol+SOC transmission in our DFT code (378 atoms): 1,463 s on one H100."]}